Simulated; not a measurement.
{"formula": "Ba3CaO4", "space_group": "Amm2", "property": "piezoelectric response", "method": {"name": "r²SCAN, from the Berry phases and stresses of strained cells, the Born charges and the vibrations at Γ, at 0 K", "program": "dft", "known_error": "In our tests of r²SCAN on three crystals like wurtzite, d₃₃ was 2 to 20% from the measured one, and a soft crystal's coefficients, or those whose electrons' and atoms' parts largely cancel, can be much further off."}, "notes": ["The remaining notes are on the crystal's structure and ground state.", "The gap in r²SCAN is typically 20 to 30% too narrow, by our tests."], "caution": "Some of these results are doubtful; see the notes after them.", "structure": {"cell": {"a": 5.317, "b": 7.775, "c": 7.768}, "sites": [["Ba", "2a", 0, 0, 0], ["Ba", "4e", 0.5, 0.2499, 0.246], ["Ca", "2a", 0, 0, 0.4725], ["O", "2b", 0.5, 0, 0.5049], ["O", "2b", 0.5, 0, 0.9955], ["O", "4d", 0, 0.2205, 0.2879]], "relaxed_in": "r²SCAN", "starting_structure": "a calculated one from the Open Quantum Materials Database"}, "values": {"largest_longitudinal_e_C_per_m2": null, "largest_longitudinal_d_pC_per_N": null, "largest_shear_d_pC_per_N": null, "size_of_hydrostatic_d_pC_per_N": null, "largest_longitudinal_g_mV_m_per_N": null, "largest_thickness_coupling_k2_percent": null, "largest_shear_thickness_coupling_k2_percent": null, "largest_clamped_film_e31f_C_per_m2": null, "largest_harvesting_figure_GPa": null, "e_C_per_m2": null, "d_pC_per_N": null}, "ground_state": {"method": "r²SCAN", "program": "dft", "energy_above_hull_meV_per_atom": 103, "magnetic_order": "none"}, "notes_on_the_results": {"notes": ["No reliable coefficients were found. A vibration at Γ is imaginary, at 156i cm⁻¹, so in r²SCAN the crystal would distort, unless zero-point motion or heat holds it. The response to a strain is given only at a minimum. That vibration's kinetic energy is 67% O and 33% Ca. Moving the atoms along the vibration at 156i cm⁻¹ would lower the space group to Cm."]}, "run_times": {"this_property": ["r²SCAN DFPT Γ-point phonons, permittivity and Born charges with their ground state (8 atoms, 96 k-points, further k-points of its own for the field's response): 20 s on 16 vCPUs (AMD EPYC)."]}}